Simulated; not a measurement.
{"formula": "Zr4IrCu3", "space_group": "R-3m", "property": "plasma frequency and Fermi velocity", "method": {"name": "r²SCAN", "program": "The DFT code and BoltzTraP2 26.3.1", "known_error": "In our tests on 28 metals, its plasma frequencies missed the measured ones by 13% in the median and were mostly too high, most of all in the magnets Fe and FeSn, at 1.7 and 2.6 times the measured."}, "notes": ["BoltzTraP2 interpolated the bands from 396 irreducible k-points. The sums over the Fermi surface are at 300 K, without spin–orbit coupling. The plasma frequency is Drude's, unscreened. All electrons are taken to have one mean free path λ, which isn't calculated. Correlations that make electrons heavier are left out."], "values": {"plasma_frequency_eV": 3.22, "rms_fermi_velocity_1e5_m_per_s": 2.86, "resistivity_times_mean_free_path_1e-16_ohm_m2": 15.6, "lowest_plasma_frequency_eV": 2.99, "highest_plasma_frequency_eV": 3.33, "resistivity_times_mean_free_path_along_best_axis_1e-16_ohm_m2": 15.3, "resistivity_times_mean_free_path_along_worst_axis_1e-16_ohm_m2": 15.8}, "structure": {"cell": {"a": 4.609, "c": 22.774}, "sites": [["Zr", "6c", 0, 0, 0.1235], ["Zr", "6c", 0, 0, 0.3741], ["Ir", "3a", 0, 0, 0], ["Cu", "3b", 0, 0, 0.5], ["Cu", "6c", 0, 0, 0.2433]], "relaxed_in": "r²SCAN", "starting_structure": "a calculated one from the Alexandria database"}, "ground_state": {"method": "r²SCAN", "program": "dft", "energy_above_hull_meV_per_atom": 45, "magnetic_order": "none"}, "notes_on_the_results": {"notes": ["The plasma frequency is 3.33 eV in the ab plane and 2.99 along c, with a root mean square of 3.22. On their own k-mesh, these sums have 0.85 states per eV and atom at the Fermi level.", "The resistivity times λ is 15.8 × 10⁻¹⁶ Ω m² in the ab plane and 15.3 along c, with a harmonic mean of 15.6."]}, "run_times": {"this_property": ["r²SCAN single point with band energies, 2 runs (8 atoms, 392 k-points): 15 s (bands at 58 k-points) and 22 s (bands at 144 k-points) on 4 vCPUs (AMD EPYC).", "r²SCAN single point with band energies, 3 runs (8 atoms, 392 k-points): from 13 s to 15 s (both of those: bands at 320 k-points) on 16 vCPUs (AMD EPYC), summing to 42 s.", "BoltzTraP2, band interpolation and Boltzmann transport, 3 runs (8 atoms): from 4 s (5 bands, 58 irreducible k-points) to 5 s (6 bands, 396 irreducible k-points) on 4 vCPUs (AMD EPYC), summing to 13 s.", "Together these used 15 vCPU-minutes."]}}